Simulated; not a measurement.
{"material": "amorphous SiO₂/largely crystalline HfO₂ with an oxide layer of 75% Ba and 25% Sc", "family": "dipole layers between amorphous silica and largely crystalline hafnia", "design": {"dopant": "Ba", "codopant": "Sc", "share": 25}, "added_cations_1e14_per_cm2": {"Ba": 5.44, "Sc": 1.81}, "method": "Learned potentials made this structure. NEP89 quenched the two films, and PET-MAD relaxed them, and then, with every mass set to 25 u, melted the middle of the stack at 5000 K, held it at 3200 K for 4.5 ps, cooled it to 1400 K in 9 ps and then to 100 K, and relaxed it. r²SCAN at 500 eV (PAW, Γ point, dipole correction) then relaxed it for up to 12 steps, towards 0.12 eV/Å. Atoms tagged 0 stayed where the potentials put them, and those tagged 2 moved as one body. The undoped stacks' and crystalline oxides' values were calculated beforehand in the DFT code, with the same PAW files. A threshold shift is the vacuum step of a blank, which is the same stack with a layer of HfO₂, less this stack's.", "check_against_measurements": "This method missed its check: for six elements, differences between mean shifts were 0.32 V off, where 0.25 was allowed and predicting no change gives 0.44. That supports a large change's direction, and not its size. The other quantities are unchecked. No measured shift was compared for Ba. Measured with Sc alone, in other stacks: −0.05 V for a whole film of its oxide, with fixed charge taken out (Adachi et al., ECS Transactions 11(4), 157, 2007).", "limits": "There is no silicon channel, gate metal or fixed charge, and the layer was put at the interface by hand. The potentials have no explicit long-range electrostatics. PET-MAD's energies favour large dipoles more than r²SCAN's do, so it probably exaggerates differences between layers. The slab's free faces can set its gap. The melt's height is fixed by an assumed volume for each oxide, which the added thickness mostly repeats.", "note": "This is one small glass. Its step scatters from glass to glass by 0.6 to 1.2 V, depending on the layer, so only the mean of many is a prediction. A state's shares are as the DFT code divides it among the atoms, and another division would give other shares.", "zero_of_the_shifts": "The blank only adds HfO₂ to HfO₂, which should shift nothing, yet its vacuum step lies 0.26 ± 0.05 V from that of the stack with no layer, for an unknown cause. So the zero of these shifts is unsure by about that much, and those from the blank were mostly more negative than the measured ones.", "threshold_shift_of_all_cells_V": {"mean": -1.13, "standard_error": 0.088, "cells": 126, "mean_from_the_stack_with_no_layer": -0.873}, "r2SCAN": {"vacuum_step_hafnia_less_silica_eV": -0.24, "slab_gap_eV": 3.518, "highest_filled_state_shares": {"Si": 0.0, "O": 0.95, "Hf": 0.05, "Ba": 0.0, "Sc": 0.0}, "lowest_empty_state_shares": {"Si": 0.4, "O": 0.55, "Hf": 0.0, "Ba": 0.02, "Sc": 0.02}, "threshold_shift_V": -1.735, "largest_force_left_eV_per_angstrom": 0.085, "dopants": {"Ba": {"effective_coordination_number": 5.38, "oxygen_bond_angstrom": 2.692, "share_of_its_oxygens_on_Si": 0.5, "share_of_its_oxygens_on_Hf": 0.54}, "Sc": {"effective_coordination_number": 4.54, "oxygen_bond_angstrom": 2.035, "share_of_its_oxygens_on_Si": 0.33, "share_of_its_oxygens_on_Hf": 0.56}}, "Si_O_Si_bridges": 42, "oxygens_on_one_Si": 11, "O_O_bonds": 0}, "structure_from_the_learned_potentials": {"cell_angstrom": [10.5, 10.5, 30.0], "elements": "Si Si O O O Si O Si Si O O Si O O Si O O O O O O Si O O Si Si Si Si O O O Si O O O O Si O Si O O O O O Si O O O Si O O Si O Si O O Si O O O Si O Si O O O O O Si O Si O O O O Hf O Hf O Hf O O Hf O Hf Hf O O Hf O O O Hf O Hf O Hf O O O Hf O Hf O Hf Hf O Hf O O O O O O O O O O O O Hf O O O O Hf Hf O O Hf O O O Hf Hf Hf O Hf O O Hf O O O O O Ba Ba Ba Sc Ba O O O O Ba Ba O O Sc O", "tags": "01101100010001111011011010111101100111011111110010010011101000001100010021211111222212222112121221111122111221211121212122121212122221222111221111111111111111111", "positions_angstrom": [[5.265, 9.789, 6.471], [7.632, 5.711, 9.523], [2.538, 3.846, 12.461], [4.364, 3.748, 6.875], [8.752, 5.375, 10.665], [1.924, 5.413, 12.599], [2.082, 4.79, 7.526], [4.171, 7.804, 8.484], [0.012, 1.104, 7.198], [4.673, 10.442, 14.373], [4.382, 6.175, 8.203], [0.307, 8.926, 6.206], [2.952, 1.602, 7.681], [10.367, 2.763, 14.218], [8.887, 9.189, 11.276], [8.698, 1.776, 12.69], [8.255, 0.084, 10.764], [5.263, 8.869, 7.848], [10.244, 3.392, 11.511], [9.985, 9.298, 12.435], [6.665, 4.502, 8.996], [3.276, 9.538, 10.822], [1.801, 2.921, 9.432], [0.81, 10.486, 6.309], [7.729, 0.537, 17.564], [8.231, 9.89, 6.443], [0.951, 10.041, 12.734], [6.642, 7.247, 11.893], [4.995, 3.824, 13.616], [0.739, 1.082, 12.241], [0.596, 0.721, 8.696], [7.598, 1.285, 11.632], [1.017, 5.629, 11.185], [3.448, 6.298, 5.835], [4.139, 8.991, 5.545], [7.634, 8.464, 12.084], [4.86, 0.433, 12.889], [6.456, 0.776, 12.657], [2.056, 1.378, 9.014], [3.29, 6.244, 12.828], [9.312, 8.268, 10.035], [7.125, 2.502, 10.699], [6.561, 6.656, 10.431], [9.024, 2.0, 20.666], [10.29, 4.727, 10.625], [4.001, 1.718, 12.403], [1.498, 8.148, 5.415], [10.365, 4.466, 9.002], [10.275, 2.305, 12.709], [6.758, 9.815, 5.784], [2.825, 8.132, 7.626], [5.963, 3.325, 9.918], [8.307, 6.558, 8.295], [2.994, 7.885, 6.018], [4.57, 9.773, 11.772], [2.927, 0.362, 9.931], [4.08, 3.34, 12.365], [8.932, 0.849, 6.834], [1.96, 9.266, 11.707], [9.318, 9.075, 5.517], [3.603, 5.219, 7.096], [0.397, 2.699, 7.087], [4.455, 2.186, 7.482], [5.073, 0.924, 6.645], [4.855, 3.83, 10.981], [0.894, 5.578, 13.813], [5.297, 2.321, 8.881], [10.45, 8.149, 7.624], [1.056, 3.74, 8.196], [3.801, 8.227, 9.993], [9.045, 8.014, 8.454], [8.076, 9.159, 7.876], [2.094, 5.729, 24.525], [5.716, 7.221, 20.552], [9.09, 5.728, 24.522], [9.193, 8.711, 19.117], [3.853, 10.055, 18.86], [3.878, 5.956, 20.501], [8.863, 9.916, 17.337], [7.275, 0.927, 20.501], [9.083, 2.919, 24.581], [2.088, 0.478, 24.531], [0.341, 1.77, 24.159], [0.345, 0.516, 22.576], [9.164, 3.53, 19.064], [9.096, 9.608, 23.062], [9.094, 0.48, 24.533], [0.34, 3.243, 22.773], [3.842, 7.018, 24.158], [8.965, 4.292, 16.937], [7.507, 7.476, 18.648], [5.591, 8.168, 24.585], [7.324, 6.032, 20.487], [5.587, 0.478, 24.518], [2.02, 8.628, 19.248], [7.349, 0.511, 22.575], [2.092, 4.356, 23.054], [9.136, 4.633, 20.859], [2.148, 4.609, 20.934], [2.264, 1.907, 20.428], [7.731, 5.917, 17.04], [5.616, 9.886, 20.941], [9.087, 4.354, 23.056], [7.328, 5.765, 22.575], [0.294, 6.093, 20.456], [3.913, 0.678, 20.507], [7.917, 1.922, 18.432], [5.585, 4.358, 23.058], [2.094, 2.92, 24.582], [1.996, 7.155, 20.698], [2.092, 8.171, 24.583], [0.449, 10.007, 19.014], [2.135, 9.9, 20.947], [5.523, 1.885, 20.198], [7.346, 8.489, 22.773], [0.298, 2.288, 18.861], [5.587, 5.726, 24.536], [8.979, 9.936, 20.754], [3.83, 0.509, 22.57], [0.406, 4.778, 18.876], [5.592, 9.6, 23.054], [5.584, 2.918, 24.582], [0.254, 7.496, 18.83], [3.843, 8.485, 22.765], [9.057, 7.2, 20.67], [3.837, 1.769, 24.151], [2.021, 3.468, 19.139], [3.839, 3.233, 22.757], [5.544, 4.74, 20.94], [7.341, 7.018, 24.159], [0.345, 8.489, 22.763], [0.346, 5.766, 22.57], [7.334, 3.238, 22.763], [0.341, 0.903, 20.415], [0.344, 7.022, 24.153], [2.093, 9.606, 23.056], [3.846, 5.762, 22.574], [5.575, 8.612, 19.066], [3.818, 7.542, 19.166], [3.521, 5.024, 18.709], [7.337, 1.772, 24.154], [9.097, 8.168, 24.585], [2.861, 2.619, 17.549], [5.338, 8.073, 17.085], [3.245, 5.769, 15.685], [6.015, 6.825, 13.229], [1.101, 4.071, 15.87], [2.974, 0.181, 16.26], [6.884, 9.01, 15.112], [3.724, 6.861, 17.224], [7.667, 3.047, 14.863], [6.212, 5.214, 16.007], [2.303, 8.277, 17.188], [6.918, 0.943, 16.25], [6.899, 10.234, 18.788], [5.373, 3.312, 17.956], [0.533, 7.654, 15.308], [8.583, 7.174, 15.856], [7.419, 4.807, 18.895], [4.588, 5.653, 14.279], [1.321, 9.868, 14.26]]}, "structure_after_r2SCAN": {"cell_angstrom": [10.5, 10.5, 30.0], "elements": "Si Si O O O Si O Si Si O O Si O O Si O O O O O O Si O O Si Si Si Si O O O Si O O O O Si O Si O O O O O Si O O O Si O O Si O Si O O Si O O O Si O Si O O O O O Si O Si O O O O Hf O Hf O Hf O O Hf O Hf Hf O O Hf O O O Hf O Hf O Hf O O O Hf O Hf O Hf Hf O Hf O O O O O O O O O O O O Hf O O O O Hf Hf O O Hf O O O Hf Hf Hf O Hf O O Hf O O O O O Ba Ba Ba Sc Ba O O O O Ba Ba O O Sc O", "tags": "01101100010001111011011010111101100111011111110010010011101000001100010021211111222212222112121221111122111221211121212122121212122221222111221111111111111111111", "positions_angstrom": [[5.265, 9.789, 6.471], [7.606, 5.732, 9.517], [2.489, 3.946, 12.375], [4.364, 3.748, 6.875], [8.726, 5.419, 10.658], [1.896, 5.528, 12.476], [2.082, 4.79, 7.526], [4.171, 7.804, 8.484], [0.012, 1.104, 7.198], [4.586, 10.552, 14.269], [4.382, 6.175, 8.203], [0.307, 8.926, 6.206], [2.952, 1.602, 7.681], [10.435, 2.813, 14.158], [8.898, 9.268, 11.217], [8.745, 1.79, 12.649], [8.243, 0.151, 10.693], [5.263, 8.869, 7.848], [10.225, 3.48, 11.499], [10.014, 9.401, 12.346], [6.665, 4.502, 8.996], [3.303, 9.554, 10.804], [1.806, 2.921, 9.422], [0.81, 10.486, 6.309], [7.619, 0.933, 17.337], [8.231, 9.89, 6.443], [0.966, 10.153, 12.656], [6.594, 7.389, 11.814], [4.902, 3.969, 13.586], [0.786, 1.177, 12.106], [0.596, 0.721, 8.696], [7.616, 1.337, 11.61], [1.002, 5.726, 11.059], [3.448, 6.298, 5.835], [4.139, 8.991, 5.545], [7.656, 8.537, 12.015], [4.848, 0.546, 12.806], [6.462, 0.85, 12.63], [2.056, 1.378, 9.014], [3.266, 6.35, 12.652], [9.335, 8.309, 10.012], [7.116, 2.57, 10.715], [6.559, 6.737, 10.373], [8.924, 2.447, 20.453], [10.268, 4.796, 10.599], [4.002, 1.831, 12.309], [1.498, 8.148, 5.415], [10.365, 4.466, 9.002], [10.308, 2.36, 12.657], [6.758, 9.815, 5.784], [2.825, 8.132, 7.626], [5.943, 3.351, 9.915], [8.307, 6.558, 8.295], [2.994, 7.885, 6.018], [4.624, 9.874, 11.68], [2.929, 0.348, 9.892], [4.036, 3.459, 12.317], [8.932, 0.849, 6.834], [2.013, 9.312, 11.727], [9.318, 9.075, 5.517], [3.603, 5.219, 7.096], [0.397, 2.699, 7.087], [4.455, 2.186, 7.482], [5.073, 0.924, 6.645], [4.84, 3.923, 10.938], [0.836, 5.737, 13.652], [5.297, 2.321, 8.881], [10.45, 8.149, 7.624], [1.056, 3.74, 8.196], [3.812, 8.228, 9.99], [9.045, 8.014, 8.454], [8.076, 9.159, 7.876], [1.991, 6.197, 24.303], [5.636, 7.663, 20.338], [8.986, 6.197, 24.3], [9.098, 9.11, 18.899], [3.755, 10.466, 18.631], [3.795, 6.389, 20.29], [8.726, 10.285, 17.095], [7.183, 1.35, 20.278], [8.979, 3.387, 24.359], [1.985, 0.946, 24.309], [0.237, 2.238, 23.937], [0.241, 0.985, 22.353], [9.074, 3.93, 18.868], [8.993, 10.076, 22.84], [8.991, 0.948, 24.311], [0.236, 3.711, 22.551], [3.738, 7.486, 23.935], [8.868, 4.638, 16.707], [7.426, 7.861, 18.413], [5.488, 8.636, 24.362], [7.235, 6.459, 20.262], [5.484, 0.946, 24.296], [1.915, 9.04, 19.035], [7.246, 0.979, 22.353], [1.989, 4.824, 22.832], [9.038, 5.08, 20.638], [2.043, 5.06, 20.711], [2.172, 2.339, 20.232], [7.641, 6.261, 16.827], [5.511, 10.323, 20.714], [8.984, 4.822, 22.833], [7.224, 6.233, 22.353], [0.196, 6.518, 20.232], [3.819, 1.1, 20.283], [7.854, 2.303, 18.208], [5.481, 4.826, 22.836], [1.991, 3.389, 24.36], [1.885, 7.596, 20.479], [1.988, 8.639, 24.361], [0.341, 10.42, 18.784], [2.03, 10.342, 20.71], [5.424, 2.307, 19.96], [7.243, 8.957, 22.55], [0.219, 2.702, 18.652], [5.484, 6.194, 24.314], [8.867, 10.382, 20.508], [3.726, 0.977, 22.348], [0.309, 5.185, 18.65], [5.489, 10.068, 22.832], [5.481, 3.387, 24.36], [0.152, 7.898, 18.593], [3.739, 8.953, 22.542], [8.966, 7.648, 20.456], [3.733, 2.237, 23.929], [1.937, 3.887, 18.956], [3.735, 3.701, 22.534], [5.454, 5.187, 20.711], [7.238, 7.486, 23.937], [0.241, 8.957, 22.54], [0.243, 6.234, 22.348], [7.231, 3.707, 22.541], [0.244, 1.317, 20.192], [0.241, 7.49, 23.931], [1.99, 10.075, 22.834], [3.742, 6.23, 22.351], [5.468, 9.026, 18.851], [3.718, 7.966, 18.969], [3.443, 5.439, 18.502], [7.234, 2.24, 23.931], [8.993, 8.637, 24.363], [2.79, 3.002, 17.385], [5.258, 8.399, 16.895], [3.14, 6.079, 15.539], [5.94, 7.008, 13.142], [1.011, 4.324, 15.757], [2.851, 0.536, 16.091], [6.858, 9.334, 14.994], [3.626, 7.218, 17.058], [7.646, 3.379, 14.651], [6.13, 5.54, 15.788], [2.216, 8.64, 16.988], [6.811, 1.351, 16.023], [6.766, 10.656, 18.547], [5.275, 3.679, 17.721], [0.502, 7.838, 15.176], [8.525, 7.466, 15.624], [7.332, 5.195, 18.675], [4.528, 5.858, 14.193], [1.271, 10.055, 14.196]]}, "run_times": ["melt and quench of 2 cells with the learned potential PET-MAD, 64 runs (161 atoms): 2,143 to 4,355 s each on 4 vCPUs (AMD EPYC, Intel Xeon).", "r²SCAN relaxation, 127 runs (161 atoms): 105 to 1,159 s each on 16 vCPUs (AMD EPYC, Intel Xeon).", "HSE06 single point, 4 runs (161 atoms): 403 to 1,160 s each on 16 vCPUs (AMD EPYC, Intel Xeon)."]}